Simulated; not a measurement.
{"formula": "K3Li2PbF9", "space_group": "P-3m1", "property": "relaxed structure and formation energy", "method": {"name": "r²SCAN", "program": "our DFT code", "known_error": "On oxides and halides in our tests, it missed measured formation enthalpies by 0.07 eV per atom and volumes by 1% on average. Its competing phases and elements may have used any of our builds. Put on one zero, their energies agreed within 0.13 meV per atom in nine of ten, but about one magnetic run in fifty ended in another state."}, "notes": ["A learned potential took the relaxation's first steps, and DFT finished it. No distortion of lower symmetry was looked for, except any that an order of spins or orbitals brings, so the crystal may be unstable against one.", "The values with spin–orbit coupling rest on a further run, with no atom moved. All the others leave it out. In our tests on six compounds, our DFT code and VASP differed by 0.01 eV per atom on average in the coupling's effect on the formation energy.", "The hull is built from a list of measured and predicted phases of these elements, in the same method. Most of those were relaxed by a learned potential and then loosely by DFT, which in a few left the potential's cell as it was.", "Without spin–orbit coupling, which lowers free atoms of Tl, Pb, Bi and Po, the cohesive energy is too high.", "A label such as K1 counts that element's sites, in the structure's order.", "The formation energy is relative to bcc K, bcc Li, fcc Pb and F₂ molecules.", "Our list of phases has no other structure of this formula, so none was compared.", "The gap of a halide in r²SCAN is typically 25 to 35% too narrow, by our tests."], "values": {"formation_energy_eV_per_atom": -2.778, "energy_above_hull_meV_per_atom": 50, "cohesive_energy_eV_per_atom": 3.87, "band_gap_eV": 2.52, "gap_is_direct": true, "least_direct_gap_eV": 2.52, "density_g_per_cm3": 3.95, "volume_Å3_per_atom": 14.28, "magnetic_order": "none", "formation_energy_with_spin_orbit_eV_per_atom": -2.76, "band_gap_with_spin_orbit_eV": 2.54, "least_direct_gap_with_spin_orbit_eV": 2.54, "dimensions_of_bonding": 3, "is_polar": false, "nearest_neighbours_Å": {"Li–F": 1.88, "Pb–F": 2.07, "K–F": 2.64}, "neighbours": {"K1": "12 F (6 at 2.88 and 6 at 3.00 Å) [KF₁₂ cuboctahedron]", "K2": "12 F (3 at 2.64, 6 at 2.92 and 3 at 3.35 Å) and 1 Li at 2.92 Å [KF₁₂ cuboctahedron]", "Li": "6 F (3 at 1.88 and 3 at 2.32 Å) [LiF₆ octahedron, uneven bonds, angles 76 to 100°]", "Pb": "6 F at 2.07 Å [PbF₆ octahedron]", "F1": "2 Li at 1.88 Å (180° apart) and 4 K (2 at 2.64 and 2 at 2.88 Å)", "F2": "1 Pb at 2.07 Å, 1 Li at 2.32 Å and 4 K (2 at 2.92, 1 at 3.00 and 1 at 3.35 Å)"}, "shortest_distances_of_other_pairs_Å": {"K–Pb": 3.73, "Li–Li": 3.76, "K–K": 3.91}, "lowest_mixture_of_other_formulas": [{"formula": "K3PbF7", "space_group": "I4_1/a", "share_of_atoms": 0.733, "formation_energy_eV_per_atom": -2.704, "structure_is_by_analogy": true}, {"formula": "LiF", "space_group": "Fm-3m", "share_of_atoms": 0.267, "formation_energy_eV_per_atom": -3.171, "structure_is_from": "the Materials Project"}], "energy_above_that_mixture_meV_per_atom": 50}, "structure": {"cell": {"a": 5.761, "c": 7.451}, "sites": [["K", "1a", 0, 0, 0], ["K", "2d", "1/3", "2/3", 0.2747], ["Li", "2d", "1/3", "2/3", 0.883], ["Pb", "1b", 0, 0, 0.5], ["F", "3e", 0.5, 0, 0], ["F", "6i", 0.1669, 0.8331, 0.6647]], "relaxed_in": "r²SCAN", "before_relaxation": {"source": "a calculated one from the Alexandria database", "space_group": "P-3m1", "cell": {"a": 5.898, "c": 7.653}, "sites": [["K", "1a", 0, 0, 0], ["K", "2d", "1/3", "2/3", 0.2713], ["Li", "2d", "1/3", "2/3", 0.8845], ["Pb", "1b", 0, 0, 0.5], ["F", "3e", 0.5, 0, 0], ["F", "6i", 0.1653, 0.8347, 0.6636]]}}, "notes_on_the_results": {"notes": ["Through its 6 F, Li shares corners with 3 Li (Li–F–Li 180°) and 3 Pb. Through its 6 F, Pb shares corners with 6 Li. That count leaves out K.", "No moments survive from a start with parallel spins.", "The band gap is direct, at Γ. The valence bands are as high at A, to within 0.01 eV."]}, "run_times": {"relaxation_and_ground_state": ["The learned potential PET-MAD, first guess at the structure, which DFT may not use (15 atoms): 19 s on 4 vCPUs (AMD EPYC).", "Our DFT code, r²SCAN single point, 3 runs (15 atoms): from 7 s (36 k-points) to 17 s (240 k-points) on 4 vCPUs (Intel Xeon), summing to 37 s.", "Our DFT code, r²SCAN relaxation (15 atoms, 48 k-points, 6 steps): 16 s on 4 vCPUs (Intel Xeon).", "Our DFT code, r²SCAN single point with band energies, 2 runs (15 atoms, 48 k-points): 9 s (bands at 8 k-points) and 16 s (bands at 39 k-points) on 4 vCPUs (Intel Xeon).", "Our DFT code, r²SCAN+SOC single point with band energies (15 atoms, 36 k-points, bands at 8 k-points): 9 s on 16 vCPUs (Intel Xeon).", "Together these used 8.9 vCPU-minutes."]}}